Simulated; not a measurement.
{"formula": "MgRuO4", "space_group": "P2_1/c", "property": "magnetic moments under pressure", "method": {"name": "r²SCAN, from cells of slightly less and more volume with the shape and atoms relaxed, at 0 K", "program": "dft", "known_error": "In our tests of r²SCAN on three strongly magnetic metals, the net moment's fall with pressure was within 12% of the measured one in two of them, but three times too small in YFe₂, and in 29 crystals whose d ln m/d ln V was 1 or more, another meta-GGA found no magnetic order in half, and typically differed by a factor of two in the rest."}, "notes": ["The remaining notes are on the crystal's structure and ground state.", "Without a U, r²SCAN can turn an insulating oxide or halide with moments into a metal.", "r²SCAN can give a metal moments that are too large, or that the real one lacks, and can choose the wrong order."], "caution": "The crystal's structure or ground state is in some doubt; see the notes after the results.", "values": {"log_moment_slope_with_log_volume": 0.7, "hydrostatic_bulk_modulus_GPa": 146}, "structure": {"cell": {"a": 5.537, "b": 4.589, "c": 5.499, "beta": 113.35}, "sites": [["Mg", "2a", 0, 0, 0], ["Ru", "2d", 0.5, 0, 0.5], ["O", "4e", 0.1834, 0.1909, 0.369], ["O", "4e", 0.3542, 0.7242, 0.6712]], "relaxed_in": "r²SCAN", "starting_structure": "a calculated one from the Alexandria database"}, "ground_state": {"method": "r²SCAN", "program": "dft", "energy_above_hull_meV_per_atom": 67, "magnetic_order": "antiferromagnetic"}, "notes_on_the_results": {"notes": ["With 2% less and more volume (steps of 0.02 in ln V), and the shape and atoms relaxed, in the same magnetic order, the pressure changes by +2.87 and −2.96 GPa, which is a bulk modulus of 146 GPa. Each 1% of volume changes a by 0.17%, b by 0.66% and c by 0.07%, and the angles too.", "The integral of the spin density's size, which is 0.28 μB per atom, changes by −1.36% when squeezed and by +1.46% when stretched, so d ln m/d ln V is 0.70.", "The remaining notes are on the crystal's structure and ground state.", "The ground state leaves out spin–orbit coupling, which is strong on Ru, and can change or remove the moments, and with them the order and any gap."]}, "run_times": {"this_property": ["r²SCAN relaxation in a fixed cell, 9 runs (24 atoms, 360 k-points, spin-polarised): from 39 s (2 steps) to 71 s (5 steps) on 16 vCPUs (AMD EPYC), summing to 8.5 min."]}}